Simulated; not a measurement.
{"formula": "Na2TlAcBr6", "space_group": "R3", "property": "relaxed structure and formation energy", "method": {"name": "r²SCAN+rVV10", "program": "our DFT code", "known_error": "On compounds with a large volume per atom in our tests, it missed measured formation enthalpies by 0.06 eV per atom and volumes by 1.7% on average."}, "notes": ["A learned potential took the relaxation's first steps, and DFT finished it. No distortion of lower symmetry was looked for, except any that an order of spins or orbitals brings, so the crystal may be unstable against one.", "The values with spin–orbit coupling rest on a further run, with no atom moved. All the others leave it out. In our tests on six compounds, our DFT code and VASP differed by 0.01 eV per atom on average in the coupling's effect on the formation energy.", "The hull is built from a list of measured and predicted phases of these elements, in the same method. Most of those were relaxed by a learned potential and then loosely by DFT, which in a few left the potential's cell as it was.", "Without spin–orbit coupling, which lowers free atoms of Tl, Pb, Bi and Po, the cohesive energy is too high.", "A label such as Na1 counts that element's sites, in the structure's order.", "The formation energy is relative to bcc Na, hcp Tl, fcc Ac and solid Br₂.", "Our list of phases has no other structure of this formula, so none was compared.", "Actinium has no stable isotope, so this crystal is radioactive.", "Without spin–orbit coupling, the gap in r²SCAN+rVV10 of a halide of Tl or Pb is typically about 10% too narrow.", "With spin–orbit coupling a gap in r²SCAN+rVV10 is usually too narrow, so it needn't be nearer the real one than the gap without."], "values": {"formation_energy_eV_per_atom": -1.795, "energy_above_hull_meV_per_atom": 81, "cohesive_energy_eV_per_atom": 3.53, "band_gap_eV": 4.42, "gap_is_direct": true, "least_direct_gap_eV": 4.42, "density_g_per_cm3": 4.65, "volume_Å3_per_atom": 34.19, "magnetic_order": "none", "formation_energy_with_spin_orbit_eV_per_atom": -1.774, "band_gap_with_spin_orbit_eV": 4.07, "least_direct_gap_with_spin_orbit_eV": 4.07, "dimensions_of_bonding": 3, "is_polar": true, "nearest_neighbours_Å": {"Na–Br": 2.89, "Ac–Br": 3.04, "Tl–Br": 3.24}, "neighbours": {"Na1": "6 Br (3 at 2.89 and 3 at 2.97 Å) [NaBr₆ octahedron, angles 84 to 95°]", "Na2": "6 Br (3 at 2.90 and 3 at 2.99 Å) [NaBr₆ octahedron, angles 81 to 99°]", "Tl": "6 Br (3 at 3.24 and 3 at 3.40 Å) [TlBr₆ octahedron, angles 75 to 112°]", "Ac": "6 Br (3 at 3.04 and 3 at 3.05 Å) [AcBr₆ octahedron, angles 79 to 103°]", "Br1": "2 Na at 2.90 and 2.97 Å, 1 Ac at 3.04 Å and 1 Tl at 3.40 Å", "Br2": "2 Na at 2.89 and 2.99 Å, 1 Ac at 3.05 Å and 1 Tl at 3.24 Å"}, "lowest_mixture_of_other_formulas": [{"formula": "TlAcBr4", "space_group": "Pnma", "share_of_atoms": 0.6, "formation_energy_eV_per_atom": -1.927, "structure_is_by_analogy": true}, {"formula": "NaBr", "space_group": "Fm-3m", "share_of_atoms": 0.4, "formation_energy_eV_per_atom": -1.8, "structure_is_from": "the Materials Project"}], "energy_above_that_mixture_meV_per_atom": 81}, "structure": {"cell": {"a": 7.667, "c": 20.152}, "sites": [["Na", "3a", 0, 0, 0], ["Na", "3a", 0, 0, 0.4907], ["Tl", "3a", 0, 0, 0.2079], ["Ac", "3a", 0, 0, 0.6907], ["Br", "9b", 0.0195, 0.3203, 0.0879], ["Br", "9b", 0.0129, 0.6031, 0.255]], "relaxed_in": "r²SCAN+rVV10", "before_relaxation": {"source": "a calculated one from the Alexandria database", "space_group": "R3", "cell": {"a": 7.808, "c": 21.114}, "sites": [["Na", "3a", 0, 0, 0], ["Na", "3a", 0, 0, 0.4912], ["Tl", "3a", 0, 0, 0.2018], ["Ac", "3a", 0, 0, 0.6882], ["Br", "9b", 0.0075, 0.3201, 0.0879], ["Br", "9b", 0.0188, 0.6159, 0.2584]]}}, "notes_on_the_results": {"notes": ["Through its 6 Br, Na1 shares a face with 1 Tl, edges with 3 Ac, and corners with 6 Na (Na–Br–Na 136 to 150°) and 3 Tl. Through its 6 Br, Na2 shares a face with 1 Ac, edges with 3 Tl, and corners with 6 Na (Na–Br–Na 136 to 150°) and 3 Ac. Through its 6 Br, Tl shares a face with 1 Na, edges with 3 Na, and corners with 3 Na and 6 Ac. Through its 6 Br, Ac shares a face with 1 Na, edges with 3 Na, and corners with 3 Na and 6 Tl.", "No moments survive from a start with parallel spins.", "The band gap is direct, at the zone-boundary point k = (0, 0, 1.5). Here k is in the reciprocal axes of the conventional cell."]}, "run_times": {"relaxation_and_ground_state": ["The learned potential PET-MAD, first guess at the structure, which DFT may not use (10 atoms): 13 s on 4 vCPUs (AMD EPYC).", "Our DFT code, r²SCAN+rVV10 single point, 2 runs (10 atoms): 36 s (25 k-points) and 2.3 min (3×3×3 k-mesh, spin-polarised) on 4 vCPUs (Intel Xeon).", "Our DFT code, r²SCAN+rVV10 relaxation (10 atoms, 3×3×3 k-mesh, 11 steps): 7.1 min on 4 vCPUs (Intel Xeon).", "Our DFT code, r²SCAN+rVV10 relaxation (10 atoms, 5×5×5 k-mesh, 2 steps): 14 s on 16 vCPUs (AMD EPYC).", "Our DFT code, r²SCAN+rVV10 single point with band energies (10 atoms, 3×3×3 k-mesh, bands at 51 k-points): 24 s on 16 vCPUs (Intel Xeon).", "Our DFT code, r²SCAN+rVV10 single point with band energies (10 atoms, 3×3×3 k-mesh, bands at 3 k-points): 41 s on 4 vCPUs (Intel Xeon).", "Our DFT code, r²SCAN+rVV10+SOC single point with band energies, 2 runs (10 atoms, 25 k-points): 58 s (bands at 10 k-points) and 5.7 min (with a search for the band edges over many further k-points) on 16 vCPUs (Intel Xeon).", "Together these used 2.7 vCPU-hours."]}}